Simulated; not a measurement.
{"formula": "NaTa3O8", "space_group": "Ibam", "property": "point defect", "of": {"defect": "Na on Ta's site", "site": ["Ta", "8j", 0.2395, 0.2628, 0]}, "method": {"name": "HSE06 supercell at one k-point, with the atoms held where r²SCAN left them after a search in PBEsol, and corrected for its size", "program": "VASP 6.6.1, with our DFT code for the band gap and the permittivities, and pydefect 0.10.1 for the correction"}, "notes": ["Only the nearest neighbours are listed, so longer bonds may be left out.", "In such a compound of Ta, HSE06's gap may be too wide as well as too narrow, and the levels' depths err with it.", "The remaining notes are on the crystal's structure and ground state.", "A real form can lie above another if it is made at high pressure or temperature. DFT can also misrank two forms, as r²SCAN puts rutile above anatase, and hcp Co above bcc.", "In a wide-gap oxide of Ti, V, Nb, Ta, Mo or W, the gap in r²SCAN is typically 0 to 15% below the measured edge of absorption, by our tests."], "caution": "Some of these results are doubtful; see the notes after them.", "values": {"host_band_gap_eV": 4.23, "stable_charges": null, "transition_levels": [{"charges": "+3/+1", "above_valence_band_eV": null, "below_conduction_band_eV": null}, {"charges": "+1/-1", "above_valence_band_eV": 1.7, "below_conduction_band_eV": 2.53}, {"charges": "-1/-4", "above_valence_band_eV": null, "below_conduction_band_eV": null}]}, "structure": {"cell": {"a": 7.244, "b": 10.411, "c": 7.024}, "sites": [["Na", "4a", 0, 0, 0.25], ["Ta", "4b", 0.5, 0, 0.25], ["Ta", "8j", 0.2395, 0.2628, 0], ["O", "8j", 0.0112, 0.8272, 0], ["O", "8j", 0.115, 0.4298, 0], ["O", "16k", 0.1947, 0.358, 0.2968]], "relaxed_in": "r²SCAN", "starting_structure": "a measured one from the Crystallography Open Database"}, "ground_state": {"method": "r²SCAN", "program": "our DFT code", "energy_above_hull_meV_per_atom": 8, "magnetic_order": "none"}, "notes_on_the_results": {"notes": ["Charges from +4 to −4 were calculated, in a supercell of 96 atoms whose images lie 10.1 Å apart. There, at one mean-value k-point, away from Γ, VASP relaxed 37 defect structures with PBEsol, and then, with r²SCAN, the best at each charge that the defect held. A relaxation stops, often at its first step in the second functional, once it is predicted to gain under 4 meV more in the first or 8 meV in the second, and that gain is counted. One that runs out of steps may have up to 50 meV left. The size correction (after Kumagai and Oba) uses a static permittivity of 22 to 74 by axis. Of two sites it is on the one that is lowest at a charge of −4, by 0.21 eV in PBEsol. Its other charges were started only there, and on another site its levels may differ.", "VASP then ran HSE06 on nine of the defect's structures and on the perfect cell, with the atoms held. Those are the states that were stable in r²SCAN or might become so, and the hybrid hasn't tested any other charge. The valence-band top is the perfect cell's highest level, moved by r²SCAN's step from its k-point to the true top, and the gap of 4.2 eV is HSE06's by our DFT code. These values leave out spin–orbit coupling, which hardly changes the ground state's gap.", "The study in r²SCAN has these doubts. The closed shell at a charge of +2 came out unstable beside a stable open one, from whose structure it wasn't started. So a lower form or spin of it may have been missed, and its energy and levels aren't settled. The closed shell at a charge of −2 came out unstable beside a stable open one, from whose structure it wasn't started. So a lower form or spin of it may have been missed, and its energy and levels aren't settled. The hybrid ran only on its structures, so a level beside a charge of +2 and −2 isn't settled here either.", "As the Fermi level rises through the gap, the defect's charge seems to go from +3 to +1, then −1, then −4. (+3/+1) isn't settled, and came out 1.43 eV above the valence-band top and 2.80 eV below the conduction-band bottom. It takes more than one electron at once (negative U), and there the charge +2 lies 0.74 eV higher. (+1/−1) lies 1.70 eV above the valence-band top and 2.53 eV below the conduction-band bottom. It takes more than one electron at once (negative U), and there the charge 0 lies 0.21 eV higher. (−1/−4) isn't settled, and came out 1.97 eV above the valence-band top and 2.26 eV below the conduction-band bottom. It takes more than one electron at once (negative U), and there the charge −2 lies 0.70 eV higher and −3 lies 0.47 eV higher.", "Counting from the valence-band top, the study from r²SCAN's energies, in the same gap, has (+4/+3) at 0.11 eV; (+3/+1) at 1.34 eV; (+1/0) at 1.36 eV; (0/−1) at 1.77 eV; (−1/−4) at 1.90 eV. Not all of that study's levels are settled.", "At a charge of −4, it has 7 O at 2.09 to 2.54 Å, where Ta had 7 O at 1.93 to 2.33 Å. At a charge of −1, with one unpaired electron and 94% of the atoms' spin on two O, it has 7 O at 2.15 to 2.54 Å, where Ta had 7 O at 1.93 to 2.33 Å, and lies 0.3 Å off the site, and one O atom has moved 2.4 Å off its site, and two O have formed a bond of 1.33 Å. At a charge of +1, with one unpaired electron and 95% of the atoms' spin on two O, it has 7 O at 2.18 to 2.54 Å, where Ta had 7 O at 1.93 to 2.33 Å, and lies 0.3 Å off the site, and one O atom has moved 2.5 Å off its site, and two O have formed a bond of 1.32 Å. At a charge of +3, with one unpaired electron and 89% of the atoms' spin on two O, it has 7 O at 2.15 to 2.61 Å, where Ta had 7 O at 1.93 to 2.33 Å, and lies 0.5 Å off the site, and 5 O atoms have moved 0.7 to 0.9 Å off their sites, and two O have formed a bond of 1.33 Å.", "At a charge of 0, HSE06 leaves a force of 3.2 eV/Å, net of any in the perfect cell, on an atom of a localised state that misses being stable by 0.21 eV, so that state might gain up to some tenths of an eV by relaxing.", "The remaining notes are on the crystal's structure and ground state.", "The crystal lies 8 meV per atom above another structure of this formula, one built by analogy with a form of LiTa₃O₈, in space group C2/c."], "on_the_method": {"known_error": "This sort of defect wasn't checked systematically, but donors' levels deeper than 0.1 eV were 0.3 eV from measured ones on average, and anion vacancies' 0.5 eV."}}, "run_times": {"this_property": ["Our DFT code, r²SCAN single point (24 atoms, 48 k-points): 17 s on 4 vCPUs (Intel Xeon Platinum 8488C).", "Our DFT code, HSE06 single point with band energies (24 atoms, 3×3×3 k-mesh, bands at 3 k-points): 69 s on 16 vCPUs (Intel Xeon).", "Our DFT code, r²SCAN single point with band energies (24 atoms, 4×4×4 k-mesh, bands at 4 k-points): 18 s on 4 vCPUs (Intel Xeon).", "Our DFT code, r²SCAN DFPT Γ-point phonons, permittivity and Born charges with their ground state (24 atoms, 48 k-points, further k-points of its own for the field's response): 2.7 min on 4 vCPUs (Intel Xeon 6975P-C).", "pydefect, finite-size charge corrections, 50 runs: 2 to 4 s each on 4 vCPUs (AMD EPYC), summing to 2.0 min.", "Its runs, timed or not, include those on the perfect crystal, and the semilocal search for the defect's structures."]}}